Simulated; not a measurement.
{"material": "amorphous Ta₀.₇Al₀.₃O₂.₂ on GaN", "family": "amorphous insulators on GaN and silicon carbide", "design": {"channel": "GaN", "host": "Ta", "guest": "Al", "share": 0.3, "nitrogen": 0}, "what": "one periodic stack of amorphous Ta₀.₇Al₀.₃O₂.₂ and GaN(0001), with two interfaces", "formula": "Al10Ga120Ta24H18N120O84", "method": "Quenched from the melt with the learned potential PET-MAD, and partly relaxed in r²SCAN with the channel's inner planes held. The barriers use this stack's line-up, HSE06 edges for the channel, and dielectric-dependent PBE0 edges for the vibrating glass. The channel is two mirrored halves, whose backs are capped with hydrogen and face each other across a gap.", "check_against_measurements": {"summary": "Barriers for holes were compared with 18 photoemission values from three groups, mostly of simple oxides on GaN. A change of insulator within one group's values was 0.63 eV off, against 1.03 eV for predicting no change, but among the metal oxides alone it was hardly better than predicting no change. Barriers for electrons failed the same check (1.6 eV off, no better than no change), and oxynitrides, the interface's own dipole and the other properties are unchecked.", "properties": {"barrier for holes": {"bar": "missed, with an error in a change of 0.63 eV, where 0.5 was allowed and predicting no change gives 1.03", "least_change_taken_as_resolved": "0.65 eV"}}, "failed": {"barrier for electrons": "an error in a change of 1.63 eV, against a bar of 0.50 and 1.60 for predicting no change"}}, "known_limit": "Against 12 measured cases on GaN and SiC, ten of this method's conduction edges were within about 0.8 eV, as often high as low. MgO's was about 3 eV too low, and that of an oxide of Al and Ti 1.5 eV too high. So a change in the barrier for electrons between insulators was no better than predicting none.", "caveats": ["By our own rule, a cell is partly crystallised if its cations' strongest Bragg peak is over half a perfect crystal's. Glassy ones have 0.15 to 0.4 of it, and some lie between.", "The hybrid's gaps of these glasses can miss those of real films by about 2 eV either way. Silica's is 9.9 eV against a measured 8.9 (Afanas'ev and Stesmans, 2000), and MgO's barriers on GaN are 2.3 eV for holes and 0.1 for electrons, against a measured 1.2 and 2.8 (Supardan and colleagues, 2019)."], "against_photoemission": "This very pair wasn't compared. In the check's Ta₂O₅ on GaN, the insulator's conduction edge over the channel's valence edge is 0.78 eV above one group's measured value, and the barrier for holes is 0.44 eV above one group's measured value. This design may miss by another amount.", "quench_ps": 13.8, "partly_crystallised": false, "strongest_bragg_peak_of_the_cations": 0.435, "barriers_ev": {"electrons": 2.126, "holes": 0.806}, "r2scan_gap_at_one_k_point_ev": 2.12, "largest_force_left_ev_angstrom": 0.088, "structure_from_learned_potential": {"lattice_angstrom": [[9.567, 5.524, 0.0], [-9.567, 5.524, 0.0], [0.0, 0.0, 48.092]], "sites_fractional": [["Ga", 0.0059, 0.5065, 0.5819], ["Ga", 0.1692, 0.8367, 0.5821], ["Ga", 0.0063, 0.0048, 0.5837], ["Ga", 0.1656, 0.3337, 0.5836], ["Ga", 0.338, 0.6739, 0.5823], ["Ga", 0.3372, 0.1751, 0.5837], ["Ga", 0.5062, 0.5039, 0.5828], ["Ga", 0.6676, 0.8338, 0.5825], ["Ga", 0.5081, 0.0037, 0.5836], ["Ga", 0.6684, 0.3347, 0.5824], ["Ga", 0.8378, 0.6748, 0.5833], ["Ga", 0.8372, 0.1734, 0.5822], ["N", 0.1715, 0.6725, 0.5688], ["N", 0.3392, 0.0061, 0.5719], ["N", 0.1697, 0.1709, 0.5696], ["N", 0.3353, 0.5025, 0.5717], ["N", 0.5043, 0.8375, 0.5689], ["N", 0.5032, 0.3368, 0.5692], ["N", 0.6708, 0.6704, 0.569], ["N", 0.837, 0.0033, 0.5714], ["N", 0.6696, 0.1698, 0.569], ["N", 0.8361, 0.5051, 0.5711], ["N", 0.004, 0.8385, 0.5693], ["N", 0.0043, 0.3387, 0.569], ["Ga", 0.1673, 0.6674, 0.5288], ["Ga", 0.3346, 0.0012, 0.5301], ["Ga", 0.167, 0.1671, 0.5294], ["Ga", 0.3334, 0.5001, 0.53], ["Ga", 0.5006, 0.8341, 0.529], ["Ga", 0.5002, 0.3336, 0.5292], ["Ga", 0.6672, 0.667, 0.5291], ["Ga", 0.834, 0.0003, 0.5299], ["Ga", 0.6669, 0.1669, 0.529], ["Ga", 0.8335, 0.5008, 0.5297], ["Ga", 0.0002, 0.834, 0.5292], ["Ga", 0.0009, 0.3339, 0.529], ["N", 0.0, 0.5, 0.5161], ["N", 0.1667, 0.8333, 0.5161], ["N", 0.0, 0.0, 0.5161], ["N", 0.1667, 0.3333, 0.5161], ["N", 0.3333, 0.6667, 0.5161], ["N", 0.3333, 0.1667, 0.5161], ["N", 0.5, 0.5, 0.5161], ["N", 0.6667, 0.8333, 0.5161], ["N", 0.5, 0.0, 0.5161], ["N", 0.6667, 0.3333, 0.5161], ["N", 0.8333, 0.6667, 0.5161], ["N", 0.8333, 0.1667, 0.5161], ["Ga", 0.0, 0.5, 0.4754], ["Ga", 0.1667, 0.8333, 0.4754], ["Ga", 0.0, 0.0, 0.4754], ["Ga", 0.1667, 0.3333, 0.4754], ["Ga", 0.3333, 0.6667, 0.4754], ["Ga", 0.3333, 0.1667, 0.4754], ["Ga", 0.5, 0.5, 0.4754], ["Ga", 0.6667, 0.8333, 0.4754], ["Ga", 0.5, 0.0, 0.4754], ["Ga", 0.6667, 0.3333, 0.4754], ["Ga", 0.8333, 0.6667, 0.4754], ["Ga", 0.8333, 0.1667, 0.4754], ["N", 0.1667, 0.6667, 0.4621], ["N", 0.3333, 1.0, 0.4621], ["N", 0.1667, 0.1667, 0.4621], ["N", 0.3333, 0.5, 0.4621], ["N", 0.5, 0.8333, 0.4621], ["N", 0.5, 0.3333, 0.4621], ["N", 0.6667, 0.6667, 0.4621], ["N", 0.8333, 1.0, 0.4621], ["N", 0.6667, 0.1667, 0.4621], ["N", 0.8333, 0.5, 0.4621], ["N", 0.0, 0.8333, 0.4621], ["N", 1.0, 0.3333, 0.4621], ["Ga", 0.1667, 0.6667, 0.4214], ["Ga", 0.3333, 1.0, 0.4214], ["Ga", 0.1667, 0.1667, 0.4214], ["Ga", 0.3333, 0.5, 0.4214], ["Ga", 0.5, 0.8333, 0.4214], ["Ga", 0.5, 0.3333, 0.4214], ["Ga", 0.6667, 0.6667, 0.4214], ["Ga", 0.8333, 1.0, 0.4214], ["Ga", 0.6667, 0.1667, 0.4214], ["Ga", 0.8333, 0.5, 0.4214], ["Ga", 0.0, 0.8333, 0.4214], ["Ga", 1.0, 0.3333, 0.4214], ["N", 0.0, 0.5, 0.4081], ["N", 0.1667, 0.8333, 0.4081], ["N", 0.0, 0.0, 0.4081], ["N", 0.1667, 0.3333, 0.4081], ["N", 0.3333, 0.6667, 0.4081], ["N", 0.3333, 0.1667, 0.4081], ["N", 0.5, 0.5, 0.4081], ["N", 0.6667, 0.8333, 0.4081], ["N", 0.5, 0.0, 0.4081], ["N", 0.6667, 0.3333, 0.4081], ["N", 0.8333, 0.6667, 0.4081], ["N", 0.8333, 0.1667, 0.4081], ["Ga", 0.0, 0.5, 0.3674], ["Ga", 0.1667, 0.8333, 0.3674], ["Ga", 0.0, 0.0, 0.3674], ["Ga", 0.1667, 0.3333, 0.3674], ["Ga", 0.3333, 0.6667, 0.3674], ["Ga", 0.3333, 0.1667, 0.3674], ["Ga", 0.5, 0.5, 0.3674], ["Ga", 0.6667, 0.8333, 0.3674], ["Ga", 0.5, 0.0, 0.3674], ["Ga", 0.6667, 0.3333, 0.3674], ["Ga", 0.8333, 0.6667, 0.3674], ["Ga", 0.8333, 0.1667, 0.3674], ["N", 0.1667, 0.6667, 0.3541], ["N", 0.3333, 1.0, 0.3541], ["N", 0.1667, 0.1667, 0.3541], ["N", 0.3333, 0.5, 0.3541], ["N", 0.5, 0.8333, 0.3541], ["N", 0.5, 0.3333, 0.3541], ["N", 0.6667, 0.6667, 0.3541], ["N", 0.8333, 1.0, 0.3541], ["N", 0.6667, 0.1667, 0.3541], ["N", 0.8333, 0.5, 0.3541], ["N", 0.0, 0.8333, 0.3541], ["N", 1.0, 0.3333, 0.3541], ["H", 0.3333, 1.0, 0.3329], ["H", 0.1667, 0.1667, 0.3329], ["H", 0.3333, 0.5, 0.3329], ["H", 0.5, 0.8333, 0.3329], ["H", 0.6667, 0.6667, 0.3329], ["H", 0.6667, 0.1667, 0.3329], ["H", 0.8333, 0.5, 0.3329], ["H", 0.0, 0.8333, 0.3329], ["H", 1.0, 0.3333, 0.3329], ["Ga", 0.9996, 0.5021, 0.0001], ["Ga", 0.1653, 0.8378, 0.9996], ["Ga", 0.0004, 0.0031, 0.0], ["Ga", 0.1638, 0.3352, 0.9995], ["Ga", 0.3312, 0.669, 0.9996], ["Ga", 0.3352, 0.1722, 0.0032], ["Ga", 0.4908, 0.5012, 0.9973], ["Ga", 0.6664, 0.8346, 0.002], ["Ga", 0.4995, 0.0038, 0.0009], ["Ga", 0.6641, 0.3347, 0.0018], ["Ga", 0.8301, 0.6695, 0.0021], ["Ga", 0.8326, 0.1672, 0.0004], ["N", 0.1651, 0.6707, 0.0123], ["N", 0.333, 0.0026, 0.0138], ["N", 0.1655, 0.1698, 0.0138], ["N", 0.3279, 0.5021, 0.0131], ["N", 0.498, 0.8353, 0.014], ["N", 0.5004, 0.3408, 0.0134], ["N", 0.6596, 0.6636, 0.013], ["N", 0.8343, 0.0009, 0.0138], ["N", 0.6669, 0.1691, 0.0134], ["N", 0.8331, 0.5023, 0.014], ["N", 0.9983, 0.8361, 0.0133], ["N", 0.9983, 0.3358, 0.0131], ["Ga", 0.1669, 0.6674, 0.0535], ["Ga", 0.3334, 0.9997, 0.0543], ["Ga", 0.1659, 0.1673, 0.0542], ["Ga", 0.3329, 0.5003, 0.0536], ["Ga", 0.4993, 0.8332, 0.0542], ["Ga", 0.5005, 0.3356, 0.0542], ["Ga", 0.6648, 0.6653, 0.0539], ["Ga", 0.834, 0.0002, 0.0542], ["Ga", 0.667, 0.1667, 0.0542], ["Ga", 0.8339, 0.5003, 0.0543], ["Ga", 0.0003, 0.8342, 0.0541], ["Ga", 0.0002, 0.3338, 0.0538], ["N", 0.0, 0.5, 0.0673], ["N", 0.1667, 0.8333, 0.0673], ["N", 0.0, 0.0, 0.0673], ["N", 0.1667, 0.3333, 0.0673], ["N", 0.3333, 0.6667, 0.0673], ["N", 0.3333, 0.1667, 0.0673], ["N", 0.5, 0.5, 0.0673], ["N", 0.6667, 0.8333, 0.0673], ["N", 0.5, 0.0, 0.0673], ["N", 0.6667, 0.3333, 0.0673], ["N", 0.8333, 0.6667, 0.0673], ["N", 0.8333, 0.1667, 0.0673], ["Ga", 0.0, 0.5, 0.108], ["Ga", 0.1667, 0.8333, 0.108], ["Ga", 0.0, 0.0, 0.108], ["Ga", 0.1667, 0.3333, 0.108], ["Ga", 0.3333, 0.6667, 0.108], ["Ga", 0.3333, 0.1667, 0.108], ["Ga", 0.5, 0.5, 0.108], ["Ga", 0.6667, 0.8333, 0.108], ["Ga", 0.5, 0.0, 0.108], ["Ga", 0.6667, 0.3333, 0.108], ["Ga", 0.8333, 0.6667, 0.108], ["Ga", 0.8333, 0.1667, 0.108], ["N", 0.1667, 0.6667, 0.1213], ["N", 0.3333, 1.0, 0.1213], ["N", 0.1667, 0.1667, 0.1213], ["N", 0.3333, 0.5, 0.1213], ["N", 0.5, 0.8333, 0.1213], ["N", 0.5, 0.3333, 0.1213], ["N", 0.6667, 0.6667, 0.1213], ["N", 0.8333, 1.0, 0.1213], ["N", 0.6667, 0.1667, 0.1213], ["N", 0.8333, 0.5, 0.1213], ["N", 0.0, 0.8333, 0.1213], ["N", 1.0, 0.3333, 0.1213], ["Ga", 0.1667, 0.6667, 0.162], ["Ga", 0.3333, 1.0, 0.162], ["Ga", 0.1667, 0.1667, 0.162], ["Ga", 0.3333, 0.5, 0.162], ["Ga", 0.5, 0.8333, 0.162], ["Ga", 0.5, 0.3333, 0.162], ["Ga", 0.6667, 0.6667, 0.162], ["Ga", 0.8333, 1.0, 0.162], ["Ga", 0.6667, 0.1667, 0.162], ["Ga", 0.8333, 0.5, 0.162], ["Ga", 0.0, 0.8333, 0.162], ["Ga", 1.0, 0.3333, 0.162], ["N", 0.0, 0.5, 0.1753], ["N", 0.1667, 0.8333, 0.1753], ["N", 0.0, 0.0, 0.1753], ["N", 0.1667, 0.3333, 0.1753], ["N", 0.3333, 0.6667, 0.1753], ["N", 0.3333, 0.1667, 0.1753], ["N", 0.5, 0.5, 0.1753], ["N", 0.6667, 0.8333, 0.1753], ["N", 0.5, 0.0, 0.1753], ["N", 0.6667, 0.3333, 0.1753], ["N", 0.8333, 0.6667, 0.1753], ["N", 0.8333, 0.1667, 0.1753], ["Ga", 0.0, 0.5, 0.216], ["Ga", 0.1667, 0.8333, 0.216], ["Ga", 0.0, 0.0, 0.216], ["Ga", 0.1667, 0.3333, 0.216], ["Ga", 0.3333, 0.6667, 0.216], ["Ga", 0.3333, 0.1667, 0.216], ["Ga", 0.5, 0.5, 0.216], ["Ga", 0.6667, 0.8333, 0.216], ["Ga", 0.5, 0.0, 0.216], ["Ga", 0.6667, 0.3333, 0.216], ["Ga", 0.8333, 0.6667, 0.216], ["Ga", 0.8333, 0.1667, 0.216], ["N", 0.1667, 0.6667, 0.2293], ["N", 0.3333, 1.0, 0.2293], ["N", 0.1667, 0.1667, 0.2293], ["N", 0.3333, 0.5, 0.2293], ["N", 0.5, 0.8333, 0.2293], ["N", 0.5, 0.3333, 0.2293], ["N", 0.6667, 0.6667, 0.2293], ["N", 0.8333, 1.0, 0.2293], ["N", 0.6667, 0.1667, 0.2293], ["N", 0.8333, 0.5, 0.2293], ["N", 0.0, 0.8333, 0.2293], ["N", 1.0, 0.3333, 0.2293], ["H", 0.3333, 1.0, 0.2505], ["H", 0.1667, 0.1667, 0.2505], ["H", 0.3333, 0.5, 0.2505], ["H", 0.5, 0.8333, 0.2505], ["H", 0.6667, 0.6667, 0.2505], ["H", 0.6667, 0.1667, 0.2505], ["H", 0.8333, 0.5, 0.2505], ["H", 0.0, 0.8333, 0.2505], ["H", 1.0, 0.3333, 0.2505], ["O", 0.5925, 0.7372, 0.6686], ["O", 0.6781, 0.7133, 0.8904], ["Ta", 0.6954, 0.1869, 0.6481], ["O", 0.1685, 0.8823, 0.9622], ["Ta", 0.8244, 0.5055, 0.9477], ["O", 0.8639, 0.3122, 0.6641], ["O", 0.9549, 0.4177, 0.7973], ["Al", 0.7247, 0.7738, 0.6954], ["O", 0.8465, 0.7996, 0.6684], ["O", 0.6567, 0.524, 0.6635], ["Ta", 0.3003, 0.3906, 0.9323], ["O", 0.1423, 0.5058, 0.6611], ["O", 0.3457, 0.6944, 0.961], ["O", 0.3616, 0.3088, 0.6677], ["Ta", 0.1325, 0.7011, 0.7393], ["O", 0.3535, 0.7956, 0.6664], ["O", 0.4695, 0.4501, 0.8153], ["O", 0.0667, 0.7316, 0.6671], ["O", 0.5682, 0.1057, 0.8721], ["Al", 0.8463, 0.9506, 0.7507], ["Ta", 0.1702, 0.2499, 0.7589], ["O", 0.1367, 0.4087, 0.8468], ["O", 0.3411, 0.1809, 0.9642], ["O", 0.1102, 0.8964, 0.7984], ["Ta", 0.483, 0.5881, 0.7385], ["O", 0.7107, 0.7326, 0.8204], ["Al", 0.5319, 0.6285, 0.8057], ["O", 0.8521, 0.9977, 0.9139], ["O", 0.0445, 0.0129, 0.6216], ["Ta", 0.5298, 0.357, 0.6478], ["O", 0.9179, 0.9763, 0.8188], ["O", 0.8241, 0.6561, 0.9633], ["O", 0.3799, 0.539, 0.7016], ["O", 0.2627, 0.1443, 0.7614], ["Ta", 0.19, 0.4518, 0.6979], ["O", 0.9869, 0.2929, 0.9138], ["O", 0.9823, 0.508, 0.9612], ["Ta", 0.5105, 0.8448, 0.9472], ["O", 0.4633, 0.4121, 0.9096], ["O", 0.6655, 0.6268, 0.7204], ["Ta", 0.1838, 0.6849, 0.6455], ["O", 0.3775, 0.1978, 0.8598], ["O", 0.342, 0.2199, 0.6212], ["O", 0.3382, 0.5818, 0.7992], ["Ta", 0.3819, 0.0504, 0.8761], ["O", 0.1293, 0.3039, 0.6222], ["Al", 0.7068, 0.8867, 0.8925], ["O", 0.4374, 0.4899, 0.9603], ["O", 0.8489, 0.2165, 0.6193], ["Ta", 0.5269, 0.8465, 0.6474], ["O", 0.0416, 0.5179, 0.6195], ["Ta", 0.7776, 0.6195, 0.7552], ["O", 0.2609, 0.8824, 0.8603], ["Ta", 0.139, 0.4827, 0.8099], ["O", 0.5094, 0.9989, 0.9623], ["O", 0.4396, 0.7198, 0.7503], ["O", 0.2426, 0.4741, 0.9067], ["Ta", 0.0539, 0.4149, 0.8808], ["O", 0.1221, 0.3523, 0.73], ["O", 0.7663, 0.8998, 0.719], ["Al", 0.3846, 0.7527, 0.7841], ["O", 0.6539, 0.8325, 0.9638], ["O", 0.6758, 0.3519, 0.9631], ["O", 0.1555, 0.6447, 0.8264], ["Ta", 0.9105, 0.8021, 0.8134], ["O", 0.1339, 0.0193, 0.6671], ["O", 0.5473, 0.5128, 0.6201], ["O", 0.5994, 0.6111, 0.7714], ["O", 0.1143, 0.2746, 0.6743], ["Ta", 0.5013, 0.3136, 0.8279], ["O", 0.7218, 0.1127, 0.8211], ["Ta", 0.2782, 0.0001, 0.7811], ["O", 0.1747, 0.188, 0.9212], ["O", 0.5506, 0.8602, 0.9096], ["O", 0.857, 0.6189, 0.794], ["O", 0.0676, 0.5885, 0.8802], ["O", 0.1347, 0.3118, 0.7915], ["O", 0.6725, 0.3442, 0.8164], ["O", 0.6496, 0.0133, 0.6666], ["Al", 0.6792, 0.6706, 0.6408], ["O", 0.7293, 0.434, 0.7606], ["Al", 0.8093, 0.4362, 0.7934], ["O", 0.5707, 0.2291, 0.6676], ["Al", 0.0063, 0.3572, 0.6391], ["O", 0.3477, 0.7175, 0.6199], ["O", 0.6395, 0.7988, 0.6205], ["Ta", 0.6337, 0.5295, 0.893], ["O", 0.1512, 0.3247, 0.9609], ["O", 0.7827, 0.5132, 0.9096], ["O", 0.6442, 0.3053, 0.6204], ["O", 0.5385, 0.7997, 0.8067], ["Al", 0.7295, 0.136, 0.8571], ["Ta", 0.0101, 0.849, 0.6477], ["O", 0.3815, 0.9094, 0.7862], ["O", 0.8687, 0.8159, 0.768], ["Ta", 0.2056, 0.0444, 0.9434], ["Ta", 0.1879, 0.194, 0.6489], ["O", 0.8502, 0.1514, 0.9629], ["O", 0.0093, 0.0957, 0.7477], ["O", 0.9458, 0.6575, 0.7352], ["O", 0.7277, 0.974, 0.8614], ["O", 0.181, 0.6419, 0.7707], ["O", 0.3921, 0.1494, 0.8067], ["O", 0.2286, 0.8915, 0.7431], ["O", 0.7562, 0.9855, 0.7763], ["O", 0.9729, 0.7521, 0.8452], ["O", 0.8452, 0.7172, 0.6211], ["Ta", 0.7304, 0.9522, 0.8136], ["Ta", 0.9684, 0.1476, 0.9362], ["O", 0.873, 0.2965, 0.8677], ["O", 0.5546, 0.0058, 0.621], ["O", 0.03, 0.027, 0.9607], ["O", 0.3614, 0.4113, 0.7495], ["O", 0.1672, 0.6076, 0.7102], ["Al", 0.1088, 0.7177, 0.8532], ["O", 0.3049, 0.0282, 0.9121], ["O", 0.6141, 0.4513, 0.8596], ["O", 0.144, 0.812, 0.6205]]}, "structure_after_r2scan": {"lattice_angstrom": [[9.567, 5.524, 0.0], [-9.567, 5.524, 0.0], [0.0, 0.0, 48.092]], "sites_fractional": [["Ga", 0.0047, 0.5026, 0.5824], ["Ga", 0.1671, 0.8328, 0.5827], ["Ga", 0.0049, 0.0015, 0.5838], ["Ga", 0.1649, 0.3308, 0.583], ["Ga", 0.3368, 0.6714, 0.5823], ["Ga", 0.336, 0.1712, 0.5834], ["Ga", 0.5039, 0.5001, 0.5825], ["Ga", 0.6661, 0.8314, 0.5826], ["Ga", 0.5071, 0.0009, 0.584], ["Ga", 0.667, 0.3318, 0.5829], ["Ga", 0.8361, 0.6721, 0.5837], ["Ga", 0.8361, 0.1706, 0.5826], ["N", 0.1698, 0.6693, 0.5689], ["N", 0.3376, 0.0021, 0.572], ["N", 0.1687, 0.1671, 0.5695], ["N", 0.3344, 0.5005, 0.5713], ["N", 0.5033, 0.8355, 0.569], ["N", 0.5023, 0.3336, 0.5692], ["N", 0.6695, 0.6676, 0.5691], ["N", 0.836, 0.0008, 0.5714], ["N", 0.6687, 0.1674, 0.5693], ["N", 0.8351, 0.5026, 0.5714], ["N", 0.0025, 0.8353, 0.5696], ["N", 0.0026, 0.3356, 0.5689], ["Ga", 0.167, 0.6671, 0.529], ["Ga", 0.3343, 0.0005, 0.5302], ["Ga", 0.1668, 0.1666, 0.5293], ["Ga", 0.3333, 0.4999, 0.5299], ["Ga", 0.5006, 0.834, 0.5291], ["Ga", 0.5003, 0.3332, 0.5292], ["Ga", 0.6673, 0.6668, 0.5292], ["Ga", 0.8339, 0.0001, 0.53], ["Ga", 0.6667, 0.1666, 0.5293], ["Ga", 0.8334, 0.5006, 0.53], ["Ga", 0.0001, 0.8336, 0.5294], ["Ga", 0.0004, 0.3337, 0.5291], ["N", 0.0, 0.5, 0.5161], ["N", 0.1667, 0.8333, 0.5161], ["N", 0.0, 0.0, 0.5161], ["N", 0.1667, 0.3333, 0.5161], ["N", 0.3333, 0.6667, 0.5161], ["N", 0.3333, 0.1667, 0.5161], ["N", 0.5, 0.5, 0.5161], ["N", 0.6667, 0.8333, 0.5161], ["N", 0.5, 0.0, 0.5161], ["N", 0.6667, 0.3333, 0.5161], ["N", 0.8333, 0.6667, 0.5161], ["N", 0.8333, 0.1667, 0.5161], ["Ga", 0.0, 0.5, 0.4754], ["Ga", 0.1667, 0.8333, 0.4754], ["Ga", 0.0, 0.0, 0.4754], ["Ga", 0.1667, 0.3333, 0.4754], ["Ga", 0.3333, 0.6667, 0.4754], ["Ga", 0.3333, 0.1667, 0.4754], ["Ga", 0.5, 0.5, 0.4754], ["Ga", 0.6667, 0.8333, 0.4754], ["Ga", 0.5, 0.0, 0.4754], ["Ga", 0.6667, 0.3333, 0.4754], ["Ga", 0.8333, 0.6667, 0.4754], ["Ga", 0.8333, 0.1667, 0.4754], ["N", 0.1667, 0.6667, 0.4621], ["N", 0.3333, 1.0, 0.4621], ["N", 0.1667, 0.1667, 0.4621], ["N", 0.3333, 0.5, 0.4621], ["N", 0.5, 0.8333, 0.4621], ["N", 0.5, 0.3333, 0.4621], ["N", 0.6667, 0.6667, 0.4621], ["N", 0.8333, 1.0, 0.4621], ["N", 0.6667, 0.1667, 0.4621], ["N", 0.8333, 0.5, 0.4621], ["N", 0.0, 0.8333, 0.4621], ["N", 1.0, 0.3333, 0.4621], ["Ga", 0.1667, 0.6667, 0.4214], ["Ga", 0.3333, 1.0, 0.4214], ["Ga", 0.1667, 0.1667, 0.4214], ["Ga", 0.3333, 0.5, 0.4214], ["Ga", 0.5, 0.8333, 0.4214], ["Ga", 0.5, 0.3333, 0.4214], ["Ga", 0.6667, 0.6667, 0.4214], ["Ga", 0.8333, 1.0, 0.4214], ["Ga", 0.6667, 0.1667, 0.4214], ["Ga", 0.8333, 0.5, 0.4214], ["Ga", 0.0, 0.8333, 0.4214], ["Ga", 1.0, 0.3333, 0.4214], ["N", 0.0, 0.5, 0.4081], ["N", 0.1667, 0.8333, 0.4081], ["N", 0.0, 0.0, 0.4081], ["N", 0.1667, 0.3333, 0.4081], ["N", 0.3333, 0.6667, 0.4081], ["N", 0.3333, 0.1667, 0.4081], ["N", 0.5, 0.5, 0.4081], ["N", 0.6667, 0.8333, 0.4081], ["N", 0.5, 0.0, 0.4081], ["N", 0.6667, 0.3333, 0.4081], ["N", 0.8333, 0.6667, 0.4081], ["N", 0.8333, 0.1667, 0.4081], ["Ga", 0.0, 0.5, 0.3674], ["Ga", 0.1667, 0.8333, 0.3674], ["Ga", 0.0, 0.0, 0.3674], ["Ga", 0.1667, 0.3333, 0.3674], ["Ga", 0.3333, 0.6667, 0.3674], ["Ga", 0.3333, 0.1667, 0.3674], ["Ga", 0.5, 0.5, 0.3674], ["Ga", 0.6667, 0.8333, 0.3674], ["Ga", 0.5, 0.0, 0.3674], ["Ga", 0.6667, 0.3333, 0.3674], ["Ga", 0.8333, 0.6667, 0.3674], ["Ga", 0.8333, 0.1667, 0.3674], ["N", 0.1667, 0.6667, 0.3541], ["N", 0.3333, 1.0, 0.3541], ["N", 0.1667, 0.1667, 0.3541], ["N", 0.3333, 0.5, 0.3541], ["N", 0.5, 0.8333, 0.3541], ["N", 0.5, 0.3333, 0.3541], ["N", 0.6667, 0.6667, 0.3541], ["N", 0.8333, 1.0, 0.3541], ["N", 0.6667, 0.1667, 0.3541], ["N", 0.8333, 0.5, 0.3541], ["N", 0.0, 0.8333, 0.3541], ["N", 1.0, 0.3333, 0.3541], ["H", 0.3333, 1.0, 0.3329], ["H", 0.1667, 0.1667, 0.3329], ["H", 0.3333, 0.5, 0.3329], ["H", 0.5, 0.8333, 0.3329], ["H", 0.6667, 0.6667, 0.3329], ["H", 0.6667, 0.1667, 0.3329], ["H", 0.8333, 0.5, 0.3329], ["H", 0.0, 0.8333, 0.3329], ["H", 1.0, 0.3333, 0.3329], ["Ga", 0.9991, 0.4982, 0.0001], ["Ga", 0.1646, 0.8335, 0.0003], ["Ga", 0.9998, 0.9982, 0.0002], ["Ga", 0.1626, 0.3302, 0.999], ["Ga", 0.3296, 0.6649, 0.9999], ["Ga", 0.3339, 0.1679, 0.0027], ["Ga", 0.489, 0.4971, 0.9971], ["Ga", 0.6653, 0.8307, 0.002], ["Ga", 0.4993, 0.0001, 0.0006], ["Ga", 0.6638, 0.3314, 0.0019], ["Ga", 0.8294, 0.6652, 0.0015], ["Ga", 0.8323, 0.163, 0.0001], ["N", 0.164, 0.6668, 0.0128], ["N", 0.3332, 0.9997, 0.0139], ["N", 0.165, 0.1658, 0.0138], ["N", 0.3264, 0.4978, 0.0132], ["N", 0.4973, 0.832, 0.0141], ["N", 0.4991, 0.3369, 0.0132], ["N", 0.6591, 0.6595, 0.0129], ["N", 0.8336, 0.9968, 0.0139], ["N", 0.6668, 0.1655, 0.0134], ["N", 0.8327, 0.499, 0.0141], ["N", 0.9969, 0.8314, 0.0136], ["N", 0.9978, 0.3317, 0.0131], ["Ga", 0.1665, 0.6667, 0.0537], ["Ga", 0.3336, 0.9997, 0.0543], ["Ga", 0.166, 0.167, 0.0541], ["Ga", 0.3325, 0.4996, 0.0535], ["Ga", 0.4992, 0.833, 0.0542], ["Ga", 0.5001, 0.3351, 0.054], ["Ga", 0.6648, 0.6647, 0.0537], ["Ga", 0.8338, 0.9997, 0.0542], ["Ga", 0.667, 0.1662, 0.054], ["Ga", 0.8339, 0.5001, 0.0543], ["Ga", 0.9997, 0.8334, 0.0541], ["Ga", 0.0002, 0.3333, 0.0537], ["N", 0.0, 0.5, 0.0673], ["N", 0.1667, 0.8333, 0.0673], ["N", 0.0, 0.0, 0.0673], ["N", 0.1667, 0.3333, 0.0673], ["N", 0.3333, 0.6667, 0.0673], ["N", 0.3333, 0.1667, 0.0673], ["N", 0.5, 0.5, 0.0673], ["N", 0.6667, 0.8333, 0.0673], ["N", 0.5, 0.0, 0.0673], ["N", 0.6667, 0.3333, 0.0673], ["N", 0.8333, 0.6667, 0.0673], ["N", 0.8333, 0.1667, 0.0673], ["Ga", 0.0, 0.5, 0.108], ["Ga", 0.1667, 0.8333, 0.108], ["Ga", 0.0, 0.0, 0.108], ["Ga", 0.1667, 0.3333, 0.108], ["Ga", 0.3333, 0.6667, 0.108], ["Ga", 0.3333, 0.1667, 0.108], ["Ga", 0.5, 0.5, 0.108], ["Ga", 0.6667, 0.8333, 0.108], ["Ga", 0.5, 0.0, 0.108], ["Ga", 0.6667, 0.3333, 0.108], ["Ga", 0.8333, 0.6667, 0.108], ["Ga", 0.8333, 0.1667, 0.108], ["N", 0.1667, 0.6667, 0.1213], ["N", 0.3333, 1.0, 0.1213], ["N", 0.1667, 0.1667, 0.1213], ["N", 0.3333, 0.5, 0.1213], ["N", 0.5, 0.8333, 0.1213], ["N", 0.5, 0.3333, 0.1213], ["N", 0.6667, 0.6667, 0.1213], ["N", 0.8333, 1.0, 0.1213], ["N", 0.6667, 0.1667, 0.1213], ["N", 0.8333, 0.5, 0.1213], ["N", 0.0, 0.8333, 0.1213], ["N", 1.0, 0.3333, 0.1213], ["Ga", 0.1667, 0.6667, 0.162], ["Ga", 0.3333, 1.0, 0.162], ["Ga", 0.1667, 0.1667, 0.162], ["Ga", 0.3333, 0.5, 0.162], ["Ga", 0.5, 0.8333, 0.162], ["Ga", 0.5, 0.3333, 0.162], ["Ga", 0.6667, 0.6667, 0.162], ["Ga", 0.8333, 1.0, 0.162], ["Ga", 0.6667, 0.1667, 0.162], ["Ga", 0.8333, 0.5, 0.162], ["Ga", 0.0, 0.8333, 0.162], ["Ga", 1.0, 0.3333, 0.162], ["N", 0.0, 0.5, 0.1753], ["N", 0.1667, 0.8333, 0.1753], ["N", 0.0, 0.0, 0.1753], ["N", 0.1667, 0.3333, 0.1753], ["N", 0.3333, 0.6667, 0.1753], ["N", 0.3333, 0.1667, 0.1753], ["N", 0.5, 0.5, 0.1753], ["N", 0.6667, 0.8333, 0.1753], ["N", 0.5, 0.0, 0.1753], ["N", 0.6667, 0.3333, 0.1753], ["N", 0.8333, 0.6667, 0.1753], ["N", 0.8333, 0.1667, 0.1753], ["Ga", 0.0, 0.5, 0.216], ["Ga", 0.1667, 0.8333, 0.216], ["Ga", 0.0, 0.0, 0.216], ["Ga", 0.1667, 0.3333, 0.216], ["Ga", 0.3333, 0.6667, 0.216], ["Ga", 0.3333, 0.1667, 0.216], ["Ga", 0.5, 0.5, 0.216], ["Ga", 0.6667, 0.8333, 0.216], ["Ga", 0.5, 0.0, 0.216], ["Ga", 0.6667, 0.3333, 0.216], ["Ga", 0.8333, 0.6667, 0.216], ["Ga", 0.8333, 0.1667, 0.216], ["N", 0.1667, 0.6667, 0.2293], ["N", 0.3333, 1.0, 0.2293], ["N", 0.1667, 0.1667, 0.2293], ["N", 0.3333, 0.5, 0.2293], ["N", 0.5, 0.8333, 0.2293], ["N", 0.5, 0.3333, 0.2293], ["N", 0.6667, 0.6667, 0.2293], ["N", 0.8333, 1.0, 0.2293], ["N", 0.6667, 0.1667, 0.2293], ["N", 0.8333, 0.5, 0.2293], ["N", 0.0, 0.8333, 0.2293], ["N", 1.0, 0.3333, 0.2293], ["H", 0.3333, 1.0, 0.2505], ["H", 0.1667, 0.1667, 0.2505], ["H", 0.3333, 0.5, 0.2505], ["H", 0.5, 0.8333, 0.2505], ["H", 0.6667, 0.6667, 0.2505], ["H", 0.6667, 0.1667, 0.2505], ["H", 0.8333, 0.5, 0.2505], ["H", 0.0, 0.8333, 0.2505], ["H", 1.0, 0.3333, 0.2505], ["O", 0.5877, 0.7237, 0.668], ["O", 0.664, 0.6846, 0.8918], ["Ta", 0.6941, 0.1824, 0.6486], ["O", 0.1678, 0.87, 0.9629], ["Ta", 0.8248, 0.4951, 0.9473], ["O", 0.8625, 0.3075, 0.6645], ["O", 0.9306, 0.3779, 0.7985], ["Al", 0.7066, 0.7322, 0.6956], ["O", 0.8483, 0.7865, 0.6715], ["O", 0.646, 0.5175, 0.6638], ["Ta", 0.296, 0.3704, 0.9324], ["O", 0.1466, 0.4974, 0.6606], ["O", 0.3399, 0.6857, 0.9616], ["O", 0.3498, 0.2966, 0.6675], ["Ta", 0.109, 0.6602, 0.7407], ["O", 0.351, 0.7858, 0.6669], ["O", 0.4511, 0.414, 0.8156], ["O", 0.0625, 0.7178, 0.6674], ["O", 0.5555, 0.0714, 0.8724], ["Al", 0.8221, 0.9065, 0.7516], ["Ta", 0.1479, 0.2115, 0.758], ["O", 0.1217, 0.3744, 0.8461], ["O", 0.3377, 0.1704, 0.9638], ["O", 0.0912, 0.8579, 0.7988], ["Ta", 0.4639, 0.5565, 0.739], ["O", 0.6917, 0.6965, 0.821], ["Al", 0.5127, 0.592, 0.8062], ["O", 0.8397, 0.9708, 0.9153], ["O", 0.0386, 0.0033, 0.6219], ["Ta", 0.5215, 0.3473, 0.6483], ["O", 0.9007, 0.9378, 0.8188], ["O", 0.8242, 0.6457, 0.9631], ["O", 0.3644, 0.5122, 0.702], ["O", 0.242, 0.107, 0.7607], ["Ta", 0.175, 0.4241, 0.6972], ["O", 0.9813, 0.2672, 0.9134], ["O", 0.982, 0.4978, 0.9615], ["Ta", 0.5044, 0.8335, 0.9473], ["O", 0.4587, 0.3839, 0.9116], ["O", 0.6443, 0.5828, 0.7207], ["Ta", 0.1813, 0.6741, 0.6454], ["O", 0.3612, 0.1619, 0.8606], ["O", 0.3388, 0.2086, 0.6212], ["O", 0.3204, 0.5456, 0.7995], ["Ta", 0.3696, 0.0156, 0.8765], ["O", 0.1289, 0.296, 0.6209], ["Al", 0.6953, 0.8582, 0.8935], ["O", 0.4311, 0.48, 0.9605], ["O", 0.8466, 0.2082, 0.6199], ["Ta", 0.5244, 0.8412, 0.648], ["O", 0.0405, 0.5081, 0.6199], ["Ta", 0.7529, 0.5765, 0.7558], ["O", 0.2423, 0.846, 0.8621], ["Ta", 0.1189, 0.449, 0.8088], ["O", 0.5092, 0.9913, 0.9623], ["O", 0.4179, 0.6858, 0.7514], ["O", 0.2386, 0.4501, 0.9065], ["Ta", 0.0401, 0.383, 0.8797], ["O", 0.1063, 0.3094, 0.7275], ["O", 0.7332, 0.848, 0.721], ["Al", 0.3689, 0.7184, 0.7854], ["O", 0.647, 0.8206, 0.964], ["O", 0.6765, 0.3449, 0.9635], ["O", 0.139, 0.6093, 0.8267], ["Ta", 0.891, 0.7622, 0.8134], ["O", 0.1302, 0.0076, 0.6672], ["O", 0.538, 0.5029, 0.6199], ["O", 0.5806, 0.5784, 0.7718], ["O", 0.0904, 0.2544, 0.6708], ["Ta", 0.4801, 0.2765, 0.8285], ["O", 0.7062, 0.0756, 0.8214], ["Ta", 0.2578, 0.9633, 0.7812], ["O", 0.1654, 0.1649, 0.9213], ["O", 0.541, 0.8401, 0.9098], ["O", 0.8311, 0.5758, 0.7949], ["O", 0.052, 0.5553, 0.8804], ["O", 0.1155, 0.2784, 0.7903], ["O", 0.6503, 0.3005, 0.818], ["O", 0.6478, 0.0073, 0.6671], ["Al", 0.6664, 0.6593, 0.6395], ["O", 0.7019, 0.3909, 0.7619], ["Al", 0.7835, 0.3935, 0.7943], ["O", 0.5682, 0.2252, 0.6682], ["Al", 0.0073, 0.3444, 0.6398], ["O", 0.3457, 0.7134, 0.6198], ["O", 0.6355, 0.7933, 0.6203], ["Ta", 0.6231, 0.5012, 0.8929], ["O", 0.1455, 0.3057, 0.9609], ["O", 0.7763, 0.4924, 0.9094], ["O", 0.6414, 0.3008, 0.6209], ["O", 0.5181, 0.763, 0.8088], ["Al", 0.7157, 0.102, 0.8571], ["Ta", 0.0033, 0.8352, 0.6489], ["O", 0.3579, 0.8703, 0.7875], ["O", 0.8503, 0.7746, 0.7688], ["Ta", 0.2043, 0.0293, 0.9431], ["Ta", 0.1793, 0.1783, 0.6475], ["O", 0.8474, 0.137, 0.9631], ["O", 0.9826, 0.0558, 0.7488], ["O", 0.9225, 0.6128, 0.7363], ["O", 0.7182, 0.9428, 0.8622], ["O", 0.1524, 0.595, 0.772], ["O", 0.3686, 0.113, 0.8071], ["O", 0.2062, 0.8504, 0.7439], ["O", 0.7309, 0.9397, 0.777], ["O", 0.9547, 0.7142, 0.8455], ["O", 0.8375, 0.7098, 0.6219], ["Ta", 0.7126, 0.913, 0.8144], ["Ta", 0.9611, 0.1239, 0.9364], ["O", 0.8579, 0.2635, 0.8678], ["O", 0.5513, 0.0007, 0.6216], ["O", 0.0263, 0.0102, 0.9614], ["O", 0.3417, 0.3809, 0.7503], ["O", 0.1454, 0.5698, 0.7113], ["Al", 0.0931, 0.6836, 0.8533], ["O", 0.3057, 0.0071, 0.9134], ["O", 0.5947, 0.4182, 0.8598], ["O", 0.1377, 0.8017, 0.6208]]}, "definitions": "The barrier for holes is the channel's valence edge less the insulator's, and that for electrons is the insulator's conduction edge less the channel's. By our own rule, the glass's valence edge passes over one filled level for every 20 anions, which in oxides usually puts it 0.2 to 0.7 eV under the highest, and with nitrogen can put it further. Its conduction edge passes over up to as many empty levels that are spread over fewer than ten atoms.", "run_times": ["r²SCAN and HSE06 on the channel's crystal (4 atoms): 11 s on 16 vCPUs (Intel Xeon).", "melt, quench and vibrations of the glass with PET-MAD, 6 runs (96 atoms): 1,826 to 2,094 s each on 4 vCPUs (AMD EPYC).", "r²SCAN relaxation of the glass in the DFT code, 6 runs (96 atoms): 164 to 780 s each on 16 vCPUs (AMD EPYC).", "levels of the glass in the DFT code, once with HSE06 and twice with dielectric-dependent PBE0, 6 runs (96 atoms): 174 to 640 s each on 16 vCPUs (AMD EPYC, Intel Xeon).", "melt and quench of the insulator on the channel with PET-MAD, 10 runs (286 atoms): 1,157 to 2,018 s each on 16 vCPUs (AMD EPYC).", "r²SCAN relaxation of the stack in the DFT code, 10 runs (376 atoms): 320 to 786 s each on 16 vCPUs (AMD EPYC, Intel Xeon)."]}